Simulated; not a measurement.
{"formula": "SrCaYBiO6", "space_group": "P-1", "property": "electric field gradients and quadrupole couplings", "method": {"name": "r²SCAN", "program": "dft", "known_error": "In our tests on 74 crystals, 83 quadrupole couplings of various elements lay typically 10% from the measured ones, and within 25% four times in five, though small ones can be far off."}, "notes": ["The gradients are for atoms at rest. Vzz is the tensor's principal value of largest size. A coupling is the size of eQVzz/h, for the isotope's tabulated quadrupole moment Q (Stone, IAEA, INDC(NDS)-0833, 2021, and for Bi arXiv:2503.19488). A site's number counts its element's sites in the structure's order. The gradients are calculated with harder PAW data than usual, which can change the gradients at elements other than Bi by about a tenth.", "Spin–orbit coupling is left out, which can move the gradients at and beside Bi. In our tests it moved some heavy elements' by next to nothing, and Bi's in Bi₂Se₃ by over half.", "The remaining notes are on the crystal's structure and ground state.", "The gap in r²SCAN is typically 20 to 30% too narrow, by our tests."], "caution": "The crystal's structure or ground state is in some doubt; see the notes after the results.", "values": {"sites": {"Sr": {"Vzz_1e21_V_per_m2": -4.13, "asymmetry": 0.13, "isotope": "87Sr", "quadrupole_coupling_size_MHz": 30.4, "highest_NQR_line_MHz": 5.07}, "Ca": {"Vzz_1e21_V_per_m2": -3.5, "asymmetry": 0.23, "isotope": "43Ca", "quadrupole_coupling_size_MHz": 3.45, "highest_NQR_line_MHz": 0.735}, "Y1": {"Vzz_1e21_V_per_m2": -2.86, "asymmetry": 0.53}, "Y2": {"Vzz_1e21_V_per_m2": -2.99, "asymmetry": 0.54}, "Bi1": {"Vzz_1e21_V_per_m2": 5.48, "asymmetry": 0.56, "Vzz_axis": "at 68° to its shortest bond (to O)", "isotope": "209Bi", "quadrupole_coupling_size_MHz": 55.9, "highest_NQR_line_MHz": 9.08}, "Bi2": {"Vzz_1e21_V_per_m2": -6.26, "asymmetry": 0.57, "Vzz_axis": "at 31° to its shortest bond (to O)", "isotope": "209Bi", "quadrupole_coupling_size_MHz": 63.9, "highest_NQR_line_MHz": 10.4}, "O1": {"Vzz_1e21_V_per_m2": 8.66, "asymmetry": 0.04, "isotope": "17O", "quadrupole_coupling_size_MHz": 5.36, "highest_NQR_line_MHz": 1.61}, "O2": {"Vzz_1e21_V_per_m2": 8.56, "asymmetry": 0.31, "isotope": "17O", "quadrupole_coupling_size_MHz": 5.3, "highest_NQR_line_MHz": 1.56}, "O3": {"Vzz_1e21_V_per_m2": 8.66, "asymmetry": 0.32, "isotope": "17O", "quadrupole_coupling_size_MHz": 5.36, "highest_NQR_line_MHz": 1.58}, "O4": {"Vzz_1e21_V_per_m2": 8.65, "asymmetry": 0.12, "isotope": "17O", "quadrupole_coupling_size_MHz": 5.35, "highest_NQR_line_MHz": 1.6}, "O5": {"Vzz_1e21_V_per_m2": 8.65, "asymmetry": 0.15, "isotope": "17O", "quadrupole_coupling_size_MHz": 5.35, "highest_NQR_line_MHz": 1.6}, "O6": {"Vzz_1e21_V_per_m2": 8.88, "asymmetry": 0.12, "isotope": "17O", "quadrupole_coupling_size_MHz": 5.5, "highest_NQR_line_MHz": 1.64}}}, "structure": {"cell": {"a": 5.788, "b": 5.964, "c": 8.309, "alpha": 90.01, "beta": 89.86, "gamma": 89.89}, "sites": [["Sr", "2i", 0.0106, 0.5501, 0.2491], ["Ca", "2i", 0.4864, 0.0485, 0.2502], ["Y", "1a", 0, 0, 0], ["Y", "1h", 0.5, 0.5, 0.5], ["Bi", "1b", 0, 0, 0.5], ["Bi", "1e", 0.5, 0.5, 0], ["O", "2i", 0.1164, 0.0294, 0.7406], ["O", "2i", 0.1903, 0.2895, 0.4474], ["O", "2i", 0.2052, 0.3071, 0.045], ["O", "2i", 0.294, 0.8091, 0.4384], ["O", "2i", 0.3154, 0.7948, 0.063], ["O", "2i", 0.4062, 0.5585, 0.7589]], "relaxed_in": "r²SCAN", "starting_structure": "a calculated one from the Materials Project"}, "ground_state": {"method": "r²SCAN", "program": "dft", "energy_above_hull_meV_per_atom": 3, "magnetic_order": "none"}, "notes_on_the_results": {"notes": ["By Löwdin's projections, Bi1's p orbital along the axis of Vzz holds 0.56 electrons, and the two across it 0.57 each on average; Bi2's p orbital along the axis of Vzz holds 0.57 electrons, and the two across it 0.57 each on average. These counts move charge from anions to cations, so they compare only between sites with like neighbours, and to about 0.03 electron. In our tests an imbalance of under 0.2 electron followed the gradient poorly.", "The remaining notes are on the crystal's structure and ground state.", "Learned potentials relaxed some other structures of this formula and put them higher, and DFT didn't calculate them, so one may still be lower."]}, "run_times": {"this_property": ["r²SCAN single point with electric field gradients (20 atoms, 140 k-points, 800 eV cutoff): 28 s on 16 vCPUs (AMD EPYC).", "r²SCAN single point (20 atoms, 140 k-points): 18 s on 16 vCPUs (AMD EPYC).", "Together these used 12 vCPU-minutes."]}}